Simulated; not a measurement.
{"formula": "NaReO4", "space_group": "I4_1/a", "property": "lattice thermal conductivity", "of": {"temperature_K": 300}, "method": {"name": "the phonons' Boltzmann equation with three-phonon, four-phonon and isotope scattering, and wave-like tunnelling between branches, on forces from r²SCAN", "program": "The DFT code, and phono3py 4.13, with our own scripts for the force constants, the four-phonon rates and the isotopes' scattering", "known_error": "In our test of r²SCAN near 300 K on 7 crystals with such strongly damped phonons, it was typically a factor of 1.4 from the measured value, and mostly too low. Our first tests had four-phonon rates from the quartic constants alone. With this record's method, on r²SCAN's or r²SCAN+rVV10's forces from the DFT code, 68 crystals' conductivities near 300 K lay a median of 12% above their measured values, and missed them by a factor of 1.3 on average. Most of those have no molecular ion."}, "notes": ["The crystal is taken as perfectly ordered, and any mixing of its elements on one kind of site, as in a solid solution, would usually lower the conductivity, and greatly if their masses differ widely.", "The conductivity is a mean over directions, for the perfect lattice as it is at 0 K, whether or not that survives to this temperature.", "The force constants were fitted to the forces in 118 randomly displaced supercells, with Born charges found by perturbation theory with r²SCAN.", "The strongest bonds set the cubic forces' share, which says little of a loosely held atom.", "The carriers' medians are weighted by the heat that each mode carries, and that of the free path needn't be the product of the other two. These medians follow whichever modes still carry the heat, so more scattering can raise them.", "Branches are counted from the lowest at each wavevector.", "The phonons' mesh has 810 wavevectors, and a listed mode's share of the heat is that of all its equivalent wavevectors together. The modes nearest Γ also stand for the longer waves that the mesh misses, so their shares, and those of the lowest frequencies, depend on the mesh. The four-phonon rates are sampled at random, so the lifetime and share of a mode that is scattered mostly that way can be far off.", "Tunnelling between branches is in the conductivity, and is left out of the shares of the heat and of the medians.", "Wavevectors q are in the reciprocal axes of the conventional cell.", "The values leave out spin–orbit coupling.", "The remaining notes are on the crystal's structure and ground state.", "The gap in r²SCAN is typically 20 to 30% too narrow, by our tests."], "caution": "Some of these results are doubtful; see the notes after them.", "values": {"conductivity_W_per_m_K": 0.93, "conductivity_by_axis_W_per_m_K": {"a": 0.97, "b": 0.97, "c": 0.86}, "isotopically_pure_conductivity_W_per_m_K": null, "conductivity_in_100_nm_grains_W_per_m_K": 0.87, "conductivity_by_axis_within_one_100_nm_grain_W_per_m_K": {"a": 0.91, "b": 0.91, "c": 0.81}, "frequency_below_which_heat_is_carried_in_100_nm_grains_cm-1": {"50%": 51, "90%": 901}, "percent_of_heat_by_the_lowest_three_branches_in_100_nm_grains": 57, "lattice_thermal_diffusivity_mm2_per_s": 0.41, "isochoric_heat_capacity_MJ_per_m3_K": 2.27, "heat_carriers": {"median_free_path_nm": 3.6, "median_speed_km_per_s": 1.5, "median_lifetime_ps": 2.8, "percent_of_heat_capacity_that_carries_half_the_heat": 2.8}, "frequency_below_which_heat_is_carried_cm-1": {"50%": 47, "90%": 897}, "percent_of_heat_by_frequency_cm-1": {"0 to 100": 68, "100 to 200": 11, "200 to 300": 3, "300 to 400": 9, "400 to 500": 0, "500 to 600": 0, "600 to 700": 0, "700 to 800": 0, "800 to 900": 1, "900 to 1000": 10}, "percent_of_heat_by_branch": {"1": 14, "2": 24, "3": 22, "4": 3, "5": 2, "6": 2, "7 to 36": 32}, "modes_that_carry_the_most_heat": [{"branch": 3, "at": "q = (1/9, 0, 0)", "equivalent_wavevectors": 4, "frequency_cm-1": 22, "speed_km_per_s": 3.1, "lifetime_ps": 11, "percent_of_heat": 3.7}, {"branch": 3, "at": "q = (1/9, 0, 1/5)", "equivalent_wavevectors": 8, "frequency_cm-1": 28, "speed_km_per_s": 3.0, "lifetime_ps": 5.7, "percent_of_heat": 2.8}, {"branch": 2, "at": "q = (1/9, 1/9, 0)", "equivalent_wavevectors": 4, "frequency_cm-1": 19, "speed_km_per_s": 1.9, "lifetime_ps": 22, "percent_of_heat": 2.3}, {"branch": 3, "at": "q = (0, 0, 1/5)", "equivalent_wavevectors": 2, "frequency_cm-1": 17, "speed_km_per_s": 3.0, "lifetime_ps": 17, "percent_of_heat": 2.1}, {"branch": 2, "at": "q = (1/9, 1/9, 1/5)", "equivalent_wavevectors": 8, "frequency_cm-1": 22, "speed_km_per_s": 1.9, "lifetime_ps": 10, "percent_of_heat": 1.9}, {"branch": 1, "at": "q = (1/9, 0, 1/5)", "equivalent_wavevectors": 8, "frequency_cm-1": 15, "speed_km_per_s": 1.7, "lifetime_ps": 10, "percent_of_heat": 1.6}, {"branch": 3, "at": "q = (1/9, 1/9, 1/5)", "equivalent_wavevectors": 8, "frequency_cm-1": 34, "speed_km_per_s": 2.7, "lifetime_ps": 4.0, "percent_of_heat": 1.5}, {"branch": 2, "at": "q = (1/9, 0, 0)", "equivalent_wavevectors": 4, "frequency_cm-1": 12, "speed_km_per_s": 1.7, "lifetime_ps": 14, "percent_of_heat": 1.4}], "heat_capacity_weighted_anharmonic_linewidth_percent_of_frequency": 5.6, "cubic_forces_at_classical_thermal_displacements_percent_of_harmonic": 14, "four_phonon_percent_of_heat_carrying_phonons_scattering": 21, "tunnelling_percent_of_conductivity": 24}, "structure": {"origin_choice": 2, "cell": {"a": 5.345, "c": 11.575}, "sites": [["Na", "4a", 0, 0.25, 0.125], ["Re", "4b", 0, 0.25, 0.625], ["O", "16f", 0.1351, 0.0188, 0.7094]], "relaxed_in": "r²SCAN", "starting_structure": "a calculated one from the Materials Project"}, "ground_state": {"method": "r²SCAN", "program": "dft", "energy_above_hull_meV_per_atom": 0, "magnetic_order": "none"}, "notes_on_the_results": {"notes": ["The isotopes' scattering is by Tamura's formula, with each atom's density of modes from our own sum over 27,777 wavevectors, in place of phono3py's widths.", "The four-phonon rates are our own sum of the golden rule. Beside the quartic constants, their amplitude has the cubic ones in second order, which cancel much of the quartic term where stiff bonds swing.", "Resonances, which the three-phonon rates already count, are subtracted from the four-phonon ones, and a rate that then falls below zero is set to zero.", "The isotopically pure conductivity isn't given, since it's sensitive to the four-phonon rates. A mode whose rate is set to zero may be left with hardly any scattering but the isotopes'.", "The conductivity would be 23% higher without four-phonon scattering, and unchanged in the relaxation-time approximation.", "Our own correction for the longest sound waves, which phono3py's mesh samples poorly, gives 7% of the conductivity.", "The grains' walls are taken to scatter every phonon. The conductivity in grains includes 0.23 W/(m K) of tunnelling, which was calculated again with the walls' scattering added to the modes' widths. The values by axis within one grain include tunnelling.", "Tunnelling isn't calculated again for the mean value without four-phonon scattering, but is held at 0.23 W/(m K).", "By the fitted force constants, the lowest optical mode at Γ is 81 cm⁻¹, moving the atoms mostly along c, with 81% of its kinetic energy on Re and 17% on O; and the lowest mode of the waves that double the cell, at the zone-boundary point q = (0, 0, 1), is 33 cm⁻¹, moving the atoms mostly perpendicular to c, with 66% of its kinetic energy on Re and 33% on O. Under 40 cm⁻¹ the fit can be off by tens of cm⁻¹, and can hide a weak instability. A mode can be low because its atoms are heavy, so these shares needn't show which atom is held most loosely.", "At 300 K its phonons are strongly damped. Heat then also shifts their frequencies, which is left out, and can change the value by a third or more.", "A separate calculation of its harmonic spectrum, by frozen waves, found no imaginary mode at its own wavevectors."]}, "run_times": {"this_property": ["Drawing of randomly displaced supercells: 2 s on 4 vCPUs (AMD EPYC).", "r²SCAN single point, 102 runs: from 8 s (36 atoms, 4 k-points) to 24 s (48 atoms, 2×2×2 k-mesh) on 4 vCPUs (AMD EPYC), summing to 28 min.", "r²SCAN single point, 20 runs: from 7 s (60 atoms, 6 k-points) to 12 s (60 atoms, 12 k-points) on 16 vCPUs (AMD EPYC), summing to 2.9 min.", "r²SCAN DFPT permittivity and Born charges with their ground state (12 atoms, 75 k-points, further k-points of its own for the field's response): 7 s on 16 vCPUs (AMD EPYC).", "phono3py and our own script, phonon Boltzmann transport with three-phonon scattering and randomly sampled four-phonon processes, after a fit of force constants to given forces (12 atoms, 810 three-phonon q-points): 11 min on 16 vCPUs (AMD EPYC).", "Together these used 5.6 vCPU-hours."]}}